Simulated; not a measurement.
{"formula": "CaAg6Ge2", "space_group": "P4/mmm", "property": "optical response and colour of a metal", "method": {"name": "r²SCAN", "program": "dft", "known_error": "In our tests on 21 metals, its reflectance near 633 nm missed the measured one by 4 percentage points in the median, but by 19 to 28 in copper, TiN and AuAl₂, and in an earlier test by 38 in VN."}, "notes": ["The spectrum is that of independent particles, without local fields or spin–orbit coupling. The free electrons' damping isn't calculated, but taken as 0.1 eV. The transitions between bands are smeared by 0.1 eV, and their lifetimes, which would smooth peaks and dips, are left out.", "A reflectance is a flat surface's at normal incidence, and the colour is that of its mirror reflection in daylight. They and ε are means over polarisations. The film is free-standing and has that mean ε, and the sunlight is AM1.5G. The sphere is far smaller than the wavelength, and a value for a range is a mean over photon energy. The dip is the lowest clear local minimum from 390 to 750 nm, and its place is only rough.", "r²SCAN puts the filled d bands of Ag too high, so any transitions from them begin too low, in a true metal by some tenths of an eV.", "The lowest plasmon is taken as the first energy at which ε₁ rises through zero with an ε₂ under 2, or under 5 if that zero is sharp. The strongest peak of energy loss can lie far higher. Over 8 eV ε₁ often grazes zero, so the plasmon can be many eV wide, and another zero could have counted. Its energy hasn't been tested against measurement."], "values": {"unscreened_plasma_energy_of_free_electrons_eV": 5.47, "least_unscreened_plasma_energy_over_polarisations_eV": 5.35, "polarisation_of_plasmon_and_onset": "none, as they are those of the mean ε", "lowest_plasmon_eV": 10.39, "interband_onset_eV": null, "reflectance_percent": {"450 nm": 58, "550 nm": 61, "633 nm": 61, "650 nm": 62}, "permittivity_at_633_nm": {"ε1": -8.7, "ε2": 15}, "dip_in_reflectance": {"wavelength_nm": 600, "reflectance_percent": 58}, "interband_ε2": {"0.5 eV": 49, "0.75 eV": 39, "1 eV": 28, "1.25 eV": 24, "1.5 eV": 20, "2 eV": 14, "3 eV": 6.6, "5 eV": 4.9}, "plasmonic_quality_−ε1/ε2_at_633_nm": 0.6, "colour_CIELAB": {"L*": 82, "a*": -4, "b*": 2, "C*": 4}, "sunlight_absorbed_by_an_opaque_piece_percent": 34, "daylight_through_a_10_nm_film_percent": 29, "width_of_hyperbolic_range_eV": 0.0, "absorption_of_a_small_sphere_in_water_um2_per_um3": {"400 to 700 nm": 21, "700 to 1350 nm": 6.3}, "mean_interband_ε2_from_800_to_2500_nm": 31}, "structure": {"cell": {"a": 4.302, "c": 9.277}, "sites": [["Ca", "1a", 0, 0, 0], ["Ag", "1b", 0, 0, 0.5], ["Ag", "1d", 0.5, 0.5, 0.5], ["Ag", "4i", 0, 0.5, 0.2924], ["Ge", "2h", 0.5, 0.5, 0.1297]], "relaxed_in": "r²SCAN", "starting_structure": "a calculated one from the Alexandria database"}, "ground_state": {"method": "r²SCAN", "program": "dft", "energy_above_hull_meV_per_atom": 34, "magnetic_order": "none"}, "notes_on_the_results": {"notes": ["The free electrons' plasma energy is 5.47 eV (5.3 across c and 5.7 along c). The mean ε₁ first rises through zero at 3.61 eV, but with an ε₂ of 6.7 that is too damped to count as a plasmon. The lowest zero that is sharp, or has little loss, is the plasmon at 10.39 eV.", "Up to 8 eV, the mean ε₂ of the transitions between bands has a local peak of 8.1 at 3.9 eV. It is already over 1 at 0.3 eV, the lowest energy that is looked at, so no onset is given. A clear window, in which it stays under 1 just above the plasmon, is looked for only where the plasmon lies under 5 eV.", "At 633 nm, by axis, ε is −2.9 + 14i across c and −20 + 17i along c. Depending on the polarisation, it reflects 52% across c and 78% along c, a contrast of 25 points by the unrounded values.", "Between 0.5 and 5 eV, a small sphere of it in water absorbs with its most prominent peak at 3.56 eV, where its cross-section for each volume is 61 μm² per μm³ and ε is −3.2 + 3.4i for the polarisation that absorbs most. By 5 eV that cross-section has risen further, to 99. The sphere's plasmon needs ε₁ near −3.5 and a small ε₂.", "From 3.34 eV to 3.79 eV, ε₁ is negative for one polarisation and positive for another. But to count as hyperbolic it has to be larger in size than ε₂ in both, and no such range is 0.05 eV wide. Within that stretch it comes nearest at 3.60 eV, where ε is 1.4 + 8.3i across c and −2.8 + 3.3i along c."]}, "run_times": {"this_property": ["r²SCAN single point with independent-particle optics (9 atoms, 384 k-points, 192-point k-mesh for the optics, 135 bands, k·p interpolation between the k-points): 84 s on 4 vCPUs (AMD EPYC)."]}}